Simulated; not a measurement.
{"formula": "Sr3InO", "space_group": "Pm-3m", "property": "magnetic moments under pressure", "method": {"name": "r²SCAN+rVV10, from cells of slightly less and more volume with the shape and atoms relaxed, at 0 K", "program": "dft", "known_error": "In our tests of r²SCAN on three strongly magnetic metals, the net moment's fall with pressure was within 12% of the measured one in two of them, but three times too small in YFe₂, and in 29 crystals whose d ln m/d ln V was 1 or more, another meta-GGA found no magnetic order in half, and typically differed by a factor of two in the rest."}, "notes": ["The remaining notes are on the crystal's structure and ground state.", "r²SCAN+rVV10 can give a metal moments that are too large, or that the real one lacks, and can choose the wrong order."], "caution": "The crystal's structure or ground state is in some doubt; see the notes after the results.", "structure": {"cell": {"a": 5.178}, "sites": [["Sr", "3c", 0, 0.5, 0.5], ["In", "1a", 0, 0, 0], ["O", "1b", 0.5, 0.5, 0.5]], "relaxed_in": "r²SCAN+rVV10", "starting_structure": "a calculated one, made by putting other elements into a structure from the Materials Project or the Crystallography Open Database and relaxing it with the learned potential PET-OMat"}, "values": {"log_moment_slope_with_log_volume": 0.62, "hydrostatic_bulk_modulus_GPa": 44.1}, "ground_state": {"method": "r²SCAN+rVV10", "program": "dft", "energy_above_hull_meV_per_atom": 0, "magnetic_order": "antiferromagnetic"}, "notes_on_the_results": {"notes": ["With 2% less and more volume (steps of 0.02 in ln V), and the shape and atoms relaxed, in the same magnetic order, the pressure changes by +0.92 and −0.85 GPa, which is a bulk modulus of 44.1 GPa.", "The integral of the spin density's size, which is 0.16 μB per atom, changes by −1.31% when squeezed and by +1.17% when stretched, so d ln m/d ln V is 0.62.", "The remaining notes are on the crystal's structure and ground state.", "In its magnetic order, a distortion strains the crystal by up to 1.6% and shifts atoms by up to 0.01 Å, which is averaged out in the structure that is given."]}, "run_times": {"this_property": ["r²SCAN+rVV10 relaxation in a fixed cell, 5 runs (20 atoms, 196 k-points, spin-polarised): from 23 s (1 step) to 41 s (2 steps) on 16 vCPUs (AMD EPYC), summing to 2.6 min."]}}